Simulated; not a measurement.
{"formula": "BaCuFeF7", "space_group": "Cc", "property": "magnetic ordering temperature, exchange couplings and magnons", "method": {"name": "r²SCAN+U (U = 3 eV on Cu and 2.5 eV on Fe) fit to collinear orders' energies, with a classical Monte Carlo", "program": "The DFT code and UppASD 6.0.2", "known_error": "On oxides and fluorides with a U it was mostly too low, and came within a quarter of the measured ordering temperature for 7 of 9 in our first test but only 1 of 11 in a second, where it gave 0.1 to 2 times the measured one, and it was far too high for a ferromagnetic iodide."}, "notes": ["The couplings are from the energies of collinear orders, with the relaxed crystal held. 13 runs were made, in cells of up to 40 atoms. The k-meshes have 18 to 36 points.", "The Curie–Weiss temperature is much rougher than an ordering temperature, and can have the wrong sign where couplings compete.", "With a U the couplings and magnons may still be too strong. Classical spins order too low, which can hide that in the temperature.", "The remaining notes are on the crystal's structure and ground state.", "A real form can lie above another if it is made at high pressure or temperature. DFT can also misrank two forms, as r²SCAN puts rutile above anatase, and hcp Co above bcc.", "In our tests on five chlorides and bromides, the gap in r²SCAN with a U was up to 1.5 eV too narrow. We have tested no fluoride, whose gap may be several eV too narrow.", "r²SCAN+U can choose the wrong magnetic order, or give one to a crystal that really has none.", "Where Cu is beyond divalent, the gap and the moments can be false: r²SCAN with a U gave both to LaCuO₃, whose films are paramagnetic metals (Wang et al., arXiv:2504.07369, 2025)."], "values": {"neel_temperature_K": null}, "structure": {"cell": {"a": 10.717, "b": 10.019, "c": 5.611, "beta": 118.92}, "sites": [["Ba", "4a", 0, 0.1832, 0], ["Cu", "4a", 0.1893, 0.4047, 0.6273], ["Fe", "4a", 0.3138, 0.111, 0.8549], ["F", "4a", 0.0092, 0.3176, 0.5199], ["F", "4a", 0.1265, 0.4249, 0.2321], ["F", "4a", 0.1309, 0.0449, 0.753], ["F", "4a", 0.2634, 0.2758, 0.9741], ["F", "4a", 0.2649, 0.2003, 0.5204], ["F", "4a", 0.3725, 0.4592, 0.7262], ["F", "4a", 0.3728, 0.0458, 0.2294]], "relaxed_in": "r²SCAN+U (U = 3 eV on Cu and 2.5 eV on Fe)", "starting_structure": "a calculated one from the Open Quantum Materials Database"}, "ground_state": {"method": "r²SCAN+U", "program": "dft", "energy_above_hull_meV_per_atom": 11, "magnetic_order": "antiferromagnetic"}, "notes_on_the_results": {"notes": ["Without a U, this fit gave KCuF₃ five times its measured temperature, so with spins on Cu none of the figures below is given as a value.", "They are fitted to E = −Σ J e·e over pairs of unit vectors, so a positive J favours parallel spins. There are 7 couplings, out to 5.4 Å, which take in those of longer bonds. The fit misses the energies by 0.02 meV per spin, where those energies span 22 meV per spin. The spins are Cu 1.0 and Fe 5.0 μB, by the orders' net moments.", "The chief couplings in meV, each with the first atom's number of such neighbours and how their spins lie: Cu–Fe −2.0 (1 at 3.23 Å, opposed), −6.4 (1 at 3.55 Å, opposed), −0.21 (1 at 4.73 Å, parallel), −0.10 (1 at 5.20 Å, parallel), −0.05 (1 at 5.44 Å, parallel); Cu–Cu +0.27 (2 at 3.39 Å, opposed); Fe–Fe −13.6 (2 at 3.58 Å, opposed).", "All of one atom's couplings add up to: Cu +7.44, Fe +35.2 meV. In such a sum each counts as positive where it favours this order. In the model, parallel spins lie 22 meV per spin above this order, with the structure held.", "In the model this order is stable against every small turn, so no spiral, canting or other order lies lower.", "In a classical Monte Carlo (UppASD) it orders at 36 K, against 114 K in mean field. The Curie–Weiss temperature is −114 K.", "Magnons, by UppASD's linear spin-wave theory without anisotropy: their band is 15 meV wide, and long waves travel at 4.8 km/s in the fastest direction and 2.5 in the slowest.", "With the same couplings, quantum spins that all had one S would have mean-field and Curie–Weiss temperatures (S + 1)/S times as large as these classical ones. But the model's moments differ in size, and if the real spins do too, no such factor holds.", "The remaining notes are on the crystal's structure and ground state.", "The crystal lies 11 meV per atom above another structure of this formula, one from the Materials Project in space group C2."]}, "run_times": {"this_property": ["r²SCAN+U single point, 11 runs (spin-polarised): from 16 s (20 atoms, 36 k-points) to 47 s (40 atoms, 18 k-points) on 16 vCPUs (AMD EPYC), summing to 4.8 min.", "r²SCAN+U single point, 2 runs (20 atoms, 36 k-points, spin-polarised): 40 to 42 s each on 4 vCPUs (AMD EPYC).", "UppASD, classical Heisenberg Monte Carlo temperature scan with the model's ground state and spin waves (8 spins and 28 couplings per cell, supercells of some thousands of spins): 16 s on 16 vCPUs (Intel Xeon).", "Together these used 87 vCPU-minutes."]}}